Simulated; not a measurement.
{"series": "Substitutes for Sb, and its vacancy, at the 90° Shockley partial (Ga core; double period) in GaSb", "what_changes": "the defect", "about": "These values are gathered from the members' own records, and the series may have further members that aren't given here. A pair of members is compared in the methods that have both. The methods disagree on it if two put it in opposite orders, each by more than any stated margin, and it's otherwise too close to tell if one is within that margin. Signs are counted likewise. A percentage is null where the mean size is within the margin. Agreement between methods doesn't show that they're right.", "quantities": [{"quantity": "the binding energy at the best place found, with the Fermi level at mid-gap unless a note says otherwise, in eV (positive for attraction)", "methods_and_checks": ["Plane-wave PAW DFT, on periodic arrays of dislocations 1 to 4 nm apart. r²SCAN relaxed the structures, and the other methods are single points. This kind of calculation missed its small check against measurements. In Si, r²SCAN binds neutral O 44% and neutral B 90% more strongly than measured, and neutral Au 53% more weakly, though measurements average over sites. A weaker check of sites, mostly against images of nitride alloys, passed with 9 of 10: in eight cases in GaN, AlN and diamond (four from one experiment) r²SCAN puts the solute on the observed side of the core, as its size alone would, and in GaN it picks the dislocation that gathers more Al, but not the one that gathers more Mg. Binding energies in other hosts, and the charge levels, are unchecked."], "members": [{"member": "vacancy", "note": "Its charge is +1 at the core and −3 in the perfect crystal. Its record lists doubts.", "r²SCAN": 1.06, "HSE06": 1.34, "dielectric-dependent r²SCAN hybrid": 1.12}, {"member": "C", "note": "Its charge is −1 at the core and −1 in the perfect crystal. Its record lists doubts.", "r²SCAN": 0.2}, {"member": "N", "note": "Its record lists doubts.", "r²SCAN": 0.66, "HSE06": 0.71, "dielectric-dependent r²SCAN hybrid": 0.69}, {"member": "O", "note": "Its charge is +1 at the core and −1 in the perfect crystal. Its record lists doubts.", "r²SCAN": 1.02, "HSE06": 1.17, "dielectric-dependent r²SCAN hybrid": 1.09}, {"member": "Si", "note": "Its charge is −1 at the core and −1 in the perfect crystal. Its record lists doubts."}, {"member": "P", "note": "Its record lists doubts.", "r²SCAN": 0.26, "HSE06": 0.27, "dielectric-dependent r²SCAN hybrid": 0.27}, {"member": "S", "note": "Its charge is +1 at the core and +1 in the perfect crystal. Its record lists doubts.", "r²SCAN": 0.66, "HSE06": 0.69, "dielectric-dependent r²SCAN hybrid": 0.68}, {"member": "Ga", "note": "Its charge is 0 at the core and −2 in the perfect crystal. Its record lists doubts.", "HSE06": 0.27, "dielectric-dependent r²SCAN hybrid": 0.17}, {"member": "Ge", "note": "Its charge is −1 at the core and −1 in the perfect crystal. Its record lists doubts."}, {"member": "Se", "note": "Its charge is +1 at the core and +1 in the perfect crystal. Its record lists doubts.", "r²SCAN": 0.55, "HSE06": 0.57, "dielectric-dependent r²SCAN hybrid": 0.57}, {"member": "In", "note": "Its charge is 0 at the core and −2 in the perfect crystal. The guest has left its site and is bonded to Sb, as when it changes places with a neighbour, both at the core and in the perfect crystal. Its record lists doubts.", "r²SCAN": 0.61, "HSE06": 0.72, "dielectric-dependent r²SCAN hybrid": 0.59}, {"member": "Te", "note": "Its charge is +1 at the core and +1 in the perfect crystal. Its record lists doubts."}, {"member": "Bi", "note": "Its record lists doubts.", "r²SCAN": 0.15, "HSE06": 0.14, "dielectric-dependent r²SCAN hybrid": 0.15}]}]}